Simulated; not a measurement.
{"formula": "K2LiAsS4", "space_group": "Fddd", "property": "relaxed structure and formation energy", "method": {"name": "r²SCAN+rVV10", "program": "dft"}, "notes": ["A learned potential took the relaxation's first steps, and DFT finished it. No distortion of lower symmetry was looked for, except any that an order of spins or orbitals brings, so the crystal may be unstable against one.", "The hull is built from a list of measured and predicted phases of these elements, in the same method. Most of those were relaxed by a learned potential and then loosely by DFT, which in a few left the potential's cell as it was.", "The formation energy is relative to bcc K, bcc Li, grey As and orthorhombic S₈.", "Our list of phases has no other structure of this formula, so none was compared.", "The gap in r²SCAN+rVV10 is typically 20 to 30% too narrow, by our tests."], "values": {"formation_energy_eV_per_atom": -0.964, "energy_above_hull_meV_per_atom": 68, "cohesive_energy_eV_per_atom": 3.32, "band_gap_eV": 2.21, "gap_is_direct": false, "least_direct_gap_eV": 2.24, "density_g_per_cm3": 2.27, "volume_Å3_per_atom": 26.32, "magnetic_order": "none", "dimensions_of_bonding": 3, "is_polar": false, "nearest_neighbours_Å": {"As–S": 2.17, "Li–S": 2.39, "K–S": 3.3}, "neighbours": {"K": "8 S at 3.30 to 3.61 Å", "Li": "4 S at 2.39 Å [LiS₄ tetrahedron, angles 96 to 119°]", "As": "4 S at 2.17 Å [AsS₄ tetrahedron]", "S": "1 As at 2.17 Å, 1 Li at 2.39 Å and 4 K at 3.30 to 3.61 Å"}, "shortest_distances_of_other_pairs_Å": {"K–Li": 3.85, "K–As": 3.85}, "lowest_mixture_of_other_formulas": [{"formula": "K3AsS4", "space_group": "Pnma", "share_of_atoms": 0.5, "formation_energy_eV_per_atom": -1.056, "structure_is_from": "the Materials Project"}, {"formula": "KLi2AsS4", "space_group": "I-42m", "share_of_atoms": 0.5, "formation_energy_eV_per_atom": -1.009, "structure_is_from": "Alexandria"}], "energy_above_that_mixture_meV_per_atom": 68}, "structure": {"origin_choice": 2, "cell": {"a": 5.689, "b": 12.777, "c": 23.173}, "sites": [["K", "16g", 0.125, 0.125, 0.3059], ["Li", "8a", 0.125, 0.125, 0.125], ["As", "8b", 0.125, 0.125, 0.625], ["S", "32h", 0.0945, 0.2742, 0.8224]], "relaxed_in": "r²SCAN+rVV10", "before_relaxation": {"source": "a calculated one from the Alexandria database", "space_group": "Fddd", "origin_choice": 2, "cell": {"a": 5.809, "b": 13.185, "c": 23.82}, "sites": [["K", "16g", 0.125, 0.125, 0.3083], ["Li", "8a", 0.125, 0.125, 0.125], ["As", "8b", 0.125, 0.125, 0.625], ["S", "32h", 0.0927, 0.2761, 0.8235]]}}, "notes_on_the_results": {"notes": ["Through its 4 S, Li shares edges with 2 As. Through its 4 S, As shares edges with 2 Li. That count leaves out K.", "No moments survive from a start with parallel spins.", "The band gap is indirect, from Γ to a point near k = (0.41, 0.01, 0). The least direct gap lies at a point near k = (0.48, 0.01, 0). Here k is in the reciprocal axes of the conventional cell."], "on_the_method": {"known_error": "On compounds with a large volume per atom in our tests, it missed measured formation enthalpies by 0.06 eV per atom and volumes by 1.7% on average. Its competing phases and elements may have used any of our builds. Put on one zero, their energies agreed within 0.13 meV per atom in nine of ten, but about one magnetic run in fifty ended in another state."}}, "run_times": {"relaxation_and_ground_state": ["The learned potential PET-MAD, first guess at the structure, which DFT may not use (16 atoms): 12 s on 4 vCPUs (AMD EPYC).", "r²SCAN+rVV10 single point (16 atoms, 20 k-points, spin-polarised): 22 s on 4 vCPUs (Intel Xeon).", "r²SCAN+rVV10 single point (16 atoms, 120 k-points): 7 s on 16 vCPUs (Intel Xeon).", "r²SCAN+rVV10 relaxation (16 atoms, 20 k-points, 6 steps): 12 s on 16 vCPUs (Intel Xeon).", "r²SCAN+rVV10 single point with band energies, 3 runs (16 atoms, 20 k-points): from 7 s (bands at 29 k-points) to 10 s (bands at 42 k-points) on 16 vCPUs (Intel Xeon), summing to 26 s.", "Together these used 14 vCPU-minutes."]}}